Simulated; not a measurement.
{"formula": "RuPtGaAl", "space_group": "F-43m", "property": "plasma frequency and Fermi velocity", "method": {"name": "r²SCAN", "program": "The DFT code and BoltzTraP2 26.3.1", "known_error": "In our tests on 28 metals, its plasma frequencies missed the measured ones by 13% in the median and were mostly too high, most of all in the magnets Fe and FeSn, at 1.7 and 2.6 times the measured."}, "notes": ["BoltzTraP2 interpolated the bands from 328 irreducible k-points. The sums over the Fermi surface are at 300 K, without spin–orbit coupling. The plasma frequency is Drude's, unscreened. All electrons are taken to have one mean free path λ, which isn't calculated. Correlations that make electrons heavier are left out."], "structure": {"cell": {"a": 6.036}, "sites": [["Ru", "4a", 0, 0, 0], ["Pt", "4b", 0.5, 0.5, 0.5], ["Ga", "4c", 0.25, 0.25, 0.25], ["Al", "4d", 0.75, 0.75, 0.75]], "relaxed_in": "r²SCAN", "starting_structure": "a calculated one from the Alexandria database"}, "values": {"plasma_frequency_eV": 4.59, "rms_fermi_velocity_1e5_m_per_s": 5.83, "resistivity_times_mean_free_path_1e-16_ohm_m2": 17.9}, "ground_state": {"method": "r²SCAN", "program": "dft", "energy_above_hull_meV_per_atom": 66, "magnetic_order": "none"}, "notes_on_the_results": {"notes": ["On their own k-mesh, these sums have 0.33 states per eV and atom at the Fermi level."]}, "run_times": {"this_property": ["r²SCAN single point with band energies, 5 runs (4 atoms, 9×9×9 k-mesh): from 8 s (bands at 56 k-points) to 21 s (bands at 320 k-points) on 4 vCPUs (Intel Xeon), summing to 72 s.", "BoltzTraP2, band interpolation and Boltzmann transport, 3 runs (4 atoms, 5 bands): from 9 s (328 irreducible k-points) to 10 s (120 irreducible k-points) on 4 vCPUs (AMD EPYC), summing to 29 s.", "Together these used 6.7 vCPU-minutes."]}}